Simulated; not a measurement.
{"formula": "CuTi4N3", "space_group": "P6_3/mmc", "property": "Bader charges", "method": {"name": "r²SCAN, with Bader's analysis of the density", "program": "our DFT code", "known_error": "In our tests on over 100 crystals, our DFT code's and VASP's mean charges of an element differed by 0.01 e in the median, and by about 0.3 e at most, in perchlorates, where our DFT code's match a calculation with all the electrons."}, "notes": ["Sites are numbered by element in the order of the structure's list, and are given only where an element's atoms differ by 0.05 e or more.", "A Bader charge is not an oxidation state: in a salt it's usually smaller, and in an alloy it also counts how the atoms share the space.", "Our own script averages the atoms' charges, and gives any maximum of the density on a bond between two like atoms of a non-metal or metalloid to those atoms.", "Electrons between the atoms, as in an electride, count as an atom's unless the density has a maximum there."], "values": {"mean_charges_e": {"Cu": -1.05, "Ti": 1.65, "N": -1.84}, "charges_of_unlike_sites_e": {"Ti1": 1.47, "Ti2": 1.82, "N1": -1.81, "N2": -1.86}, "mean_basin_volumes_Å3": {"Cu": 19.2, "Ti": 8.7, "N": 11.1}}, "structure": {"cell": {"a": 2.976, "c": 22.832}, "sites": [["Cu", "2c", "1/3", "2/3", 0.25], ["Ti", "4e", 0, 0, 0.1582], ["Ti", "4f", "1/3", "2/3", 0.0549], ["N", "2a", 0, 0, 0], ["N", "4f", "1/3", "2/3", 0.6081]], "relaxed_in": "r²SCAN", "starting_structure": "a calculated one from the Open Quantum Materials Database"}, "ground_state": {"method": "r²SCAN", "program": "our DFT code", "energy_above_hull_meV_per_atom": 78, "magnetic_order": "none"}, "run_times": {"this_property": ["Our DFT code, r²SCAN single point with Bader charges (16 atoms, 867 k-points): 12 s on 16 vCPUs (Intel Xeon)."]}}